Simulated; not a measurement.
{"material": "amorphous In₅₄Sn₃₁Si₁₅ oxide", "family": "amorphous oxide semiconductors", "design": {"base": "In", "second": "Si", "second_percent": 15, "third": "Sn", "third_percent": 31, "fourth": null, "fourth_percent": 0}, "nominal_atomic_percent": {"In": 19.78, "O": 63.37, "Si": 5.49, "Sn": 11.36}, "method": "One cell of this glass, which learned potentials quenched from the melt and DFT then relaxed. One cell's values scatter about the glass's. Springs kept the hot anions from pairing. So fast a quench leaves more disorder than a real glass has, and the composition may really crystallise or unmix. VASP then calculated the cells in r²SCAN+rVV10 at one k-point, without spin. A cell counts as relaxed if no force is over 0.15 eV/Å. A learned potential proposes how the ions follow a strain or a field, and directions in which it slides are pinned. That can leave one cell's modulus a fifth too high. The moduli are Voigt's averages, an upper bound. Neighbours are counted within 1.32 times the cation's usual distance to its three nearest anions, and their means are over the cations. The mean bond length averages each kind of bond's median. The formation energy is from the elements' crystals and molecules, whose runs had their own cutoff and k-meshes, with no correction. The electrons' responses are plain r²SCAN's. The spectrum is of independent electrons on a finer mesh, with the empty bands raised by HSE06's shift. Tauc's line is fitted where α is 30,000 to 200,000 per cm, and no gap is given where it ends well below the cells' lowest transitions. The index is at 633 nm, from ε∞ in a finite field, with that spectrum's dispersion.", "check_against_measurements": {"summary": "Against measurements on dense films and bulk glasses of oxides and oxynitrides, this method's mean error, and its root-mean-square error in a change, were: density 1% low and 5% (45 cases); Young's modulus 18% low and 21% (29 cases); index 1% high and 3% (34 cases); dielectric constant κ 3% low and 37% (76 cases); Tauc gap 13% low and 23% (31 cases, and 1 with no value). Over amorphous materials of all sorts, they were 1% high and 2% for 50 bond lengths, and 1% high and 13% for 53 coordination numbers. No formation energy or thermal conductivity was compared.", "properties": {"density": {"bar": "met", "least_change_taken_as_resolved": "12%"}, "Young's modulus": {"bar": "missed, with an error in a change of 21% (23% among films), against a bar of 11% and 64% for predicting no change", "least_change_taken_as_resolved": "26%"}, "refractive index": {"bar": "missed, with an error in a change of 4.1% among films, against a bar of 3.5% and 19% for predicting no change", "least_change_taken_as_resolved": "7%"}, "dielectric constant κ": {"bar": "missed, with an error in a change of 37% (45% among films), against a bar of 15% and 90% for predicting no change", "least_change_taken_as_resolved": "57%"}, "mean bond length": {"bar": "missed, with an error in a change of 2.7% among films, against a bar of 2% and 22% for predicting no change", "least_change_taken_as_resolved": "4%"}, "mean coordination number": {"bar": "missed, with an error in a change of 13% (15% among films), against a bar of 10% and 69% for predicting no change", "least_change_taken_as_resolved": "17%"}}}, "atoms_in_the_cell": {"In": 20, "O": 64, "Si": 5, "Sn": 12}, "density_g_per_cm3": 6.304, "youngs_modulus_gpa": 105.702, "mean_coordination": 5.703, "mean_bond_length_angstrom": 2.1, "formation_energy_ev_per_atom": -1.946, "bulk_modulus_gpa": 99.376, "shear_modulus_gpa": 39.956, "failures": [], "structure_from_the_learned_potential": {"cubic_cell_side_angstrom": 10.915, "positions_angstrom": {"In": [[10.354, 8.745, 1.22], [9.487, 2.087, 4.505], [7.867, 9.734, 8.11], [1.599, 6.182, 2.468], [6.479, 6.697, 7.807], [10.415, 0.927, 9.928], [4.184, 4.161, 7.897], [8.016, 0.004, 1.181], [2.525, 1.143, 9.046], [1.002, 1.262, 2.001], [9.299, 4.411, 7.67], [4.305, 0.614, 2.003], [6.534, 4.527, 5.12], [9.41, 7.101, 5.966], [2.434, 9.114, 10.496], [3.912, 9.491, 7.492], [0.563, 9.622, 7.811], [1.148, 4.683, 5.478], [2.162, 9.211, 2.857], [2.74, 0.781, 5.01]], "O": [[2.22, 4.594, 7.383], [0.511, 4.878, 1.285], [1.184, 10.533, 9.669], [0.049, 4.885, 9.515], [8.325, 8.947, 1.886], [5.14, 5.426, 3.74], [6.266, 8.352, 3.496], [0.581, 1.922, 8.265], [7.666, 9.735, 10.222], [2.145, 6.743, 5.951], [3.976, 10.456, 9.484], [2.361, 8.313, 8.368], [5.233, 5.538, 9.044], [8.413, 3.935, 3.94], [10.745, 5.801, 6.879], [3.782, 10.236, 3.765], [7.516, 1.964, 2.225], [10.515, 0.771, 5.923], [8.596, 5.77, 9.281], [7.46, 1.898, 5.112], [1.029, 2.222, 0.08], [10.416, 3.286, 6.163], [7.891, 5.441, 6.426], [8.509, 4.342, 0.964], [5.697, 8.71, 8.381], [6.044, 0.363, 3.5], [2.236, 10.812, 7.074], [4.899, 2.632, 1.4], [8.458, 1.578, 10.53], [5.625, 3.122, 6.8], [1.391, 7.992, 1.012], [8.147, 7.84, 7.436], [5.075, 5.723, 6.396], [4.6, 0.322, 6.076], [9.725, 10.524, 8.444], [10.875, 5.64, 3.865], [5.569, 2.933, 3.933], [2.579, 5.853, 9.822], [0.04, 7.426, 8.96], [6.418, 7.317, 10.598], [8.705, 8.318, 4.453], [3.226, 4.955, 1.208], [6.492, 3.07, 9.849], [10.713, 2.71, 2.945], [0.154, 8.578, 3.19], [8.48, 2.601, 8.058], [5.994, 5.151, 0.945], [3.056, 7.401, 3.265], [1.116, 0.015, 3.811], [4.141, 8.104, 0.181], [2.644, 4.809, 4.006], [10.245, 10.845, 0.945], [2.958, 2.026, 3.048], [6.74, 0.79, 8.522], [5.834, 10.683, 0.901], [7.0, 10.323, 6.158], [1.805, 2.395, 5.879], [8.061, 6.519, 2.564], [3.179, 3.055, 9.5], [9.678, 6.933, 0.283], [10.747, 8.799, 6.072], [2.502, 10.653, 1.282], [4.538, 8.368, 5.776], [9.072, 0.227, 3.561]], "Si": [[6.7, 1.807, 3.655], [7.801, 8.032, 3.135], [0.425, 1.977, 6.661], [10.099, 6.282, 9.735], [7.562, 2.033, 9.239]], "Sn": [[4.481, 6.124, 10.801], [1.683, 4.138, 10.607], [1.636, 6.444, 7.956], [4.019, 3.849, 2.848], [9.805, 4.49, 2.584], [6.275, 1.269, 6.637], [7.752, 6.225, 0.573], [10.29, 9.922, 4.495], [3.876, 6.569, 4.933], [5.708, 9.293, 10.363], [6.718, 3.272, 0.867], [5.569, 9.737, 4.742]]}}, "structure_relaxed_by_dft": {"cubic_cell_side_angstrom": 10.877, "positions_angstrom": {"In": [[10.319, 8.727, 1.195], [9.459, 2.078, 4.491], [7.853, 9.686, 8.082], [1.566, 6.182, 2.49], [6.5, 6.654, 7.8], [10.357, 0.947, 9.895], [4.181, 4.138, 7.881], [7.987, 0.01, 1.213], [2.52, 1.143, 9.018], [0.988, 1.266, 1.993], [9.288, 4.372, 7.662], [4.287, 0.611, 1.976], [6.516, 4.492, 5.112], [9.398, 7.042, 5.919], [2.423, 9.087, 10.449], [3.912, 9.467, 7.465], [0.551, 9.599, 7.776], [1.154, 4.648, 5.468], [2.166, 9.181, 2.828], [2.743, 0.789, 4.981]], "O": [[2.217, 4.57, 7.373], [0.485, 4.895, 1.285], [1.162, 10.506, 9.636], [0.009, 4.861, 9.479], [8.292, 8.905, 1.882], [5.134, 5.392, 3.706], [6.235, 8.272, 3.49], [0.575, 1.943, 8.248], [7.677, 9.704, 10.198], [2.157, 6.717, 5.924], [3.971, 10.43, 9.458], [2.366, 8.291, 8.336], [5.189, 5.55, 9.018], [8.358, 3.918, 3.917], [10.726, 5.77, 6.871], [3.785, 10.199, 3.736], [7.492, 1.971, 2.219], [10.494, 0.745, 5.902], [8.526, 5.752, 9.258], [7.441, 1.896, 5.1], [0.99, 2.243, 0.088], [10.373, 3.259, 6.137], [7.888, 5.393, 6.411], [8.487, 4.317, 0.944], [5.698, 8.677, 8.349], [6.067, 0.331, 3.469], [2.227, 10.799, 7.049], [4.896, 2.612, 1.391], [8.382, 1.603, 10.512], [5.603, 3.095, 6.78], [1.388, 7.954, 0.999], [8.156, 7.802, 7.403], [5.083, 5.695, 6.371], [4.589, 0.319, 6.052], [9.682, 10.543, 8.379], [10.808, 5.635, 3.89], [5.513, 2.886, 3.944], [2.544, 5.856, 9.793], [0.035, 7.418, 8.924], [6.398, 7.312, 10.594], [8.672, 8.295, 4.446], [3.206, 4.919, 1.195], [6.423, 3.078, 9.777], [10.686, 2.724, 2.947], [0.153, 8.531, 3.167], [8.429, 2.567, 8.012], [5.966, 5.126, 0.942], [3.068, 7.379, 3.244], [1.116, 0.009, 3.8], [4.125, 8.087, 0.195], [2.624, 4.788, 3.984], [10.205, 10.829, 0.945], [2.932, 2.02, 3.033], [6.679, 0.767, 8.509], [5.823, 10.643, 0.899], [7.002, 10.276, 6.119], [1.808, 2.399, 5.858], [8.067, 6.468, 2.565], [3.161, 3.051, 9.483], [9.631, 6.927, 0.277], [10.733, 8.746, 6.046], [2.482, 10.628, 1.258], [4.529, 8.338, 5.756], [9.05, 0.224, 3.537]], "Si": [[6.675, 1.798, 3.642], [7.78, 7.983, 3.128], [0.432, 1.959, 6.641], [10.041, 6.279, 9.69], [7.499, 2.022, 9.198]], "Sn": [[4.447, 6.114, 10.782], [1.659, 4.142, 10.578], [1.641, 6.429, 7.921], [3.999, 3.829, 2.834], [9.753, 4.495, 2.585], [6.268, 1.248, 6.615], [7.724, 6.197, 0.574], [10.262, 9.874, 4.48], [3.888, 6.547, 4.908], [5.709, 9.266, 10.325], [6.705, 3.252, 0.834], [5.565, 9.69, 4.714]]}}, "run_times": ["melt and quench on the learned potential PET-MAD-S 1.6 (with VASP's single points, to correct its pressure), 6 runs (101 atoms): 2,919 to 11,200 s each on 16 vCPUs (AMD EPYC, Intel Xeon).", "r²SCAN+rVV10 relaxation in VASP, 6 runs (101 atoms): 973 to 5,718 s each on 16 vCPUs (AMD EPYC).", "r²SCAN response to a field in VASP, 4 runs (101 atoms): 2,008 to 3,565 s each on 16 vCPUs (AMD EPYC).", "r²SCAN+rVV10 force constants in VASP, 4 runs (101 atoms): 1,036 to 1,431 s each on 16 vCPUs (AMD EPYC, Intel Xeon).", "r²SCAN+rVV10 elastic constants in VASP, 6 runs (101 atoms): 1,591 to 2,453 s each on 16 vCPUs (AMD EPYC, Intel Xeon).", "HSE06 levels in VASP, 4 runs (101 atoms): 283 to 463 s each on 16 vCPUs (AMD EPYC).", "r²SCAN optical spectrum in VASP, 4 runs (101 atoms): 1,723 to 2,353 s each on 16 vCPUs (AMD EPYC, Intel Xeon)."]}